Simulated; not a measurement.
{"formula": "Sn2P5O15", "space_group": "Pc", "property": "refractive index and optical absorption", "method": {"name": "r²SCAN by independent particles, moved to HSE06's gap, without excitons, local fields, phonons or spin–orbit coupling", "program": "dft", "known_error": "We have no test on magnets, and in our tests on 54 other crystals with direct gaps over 1.2 eV, it missed the refractive index measured below the gap by 3% on average."}, "notes": ["In a magnet one shift for all transitions is crude, and those within an ion's own shell, which colour many such crystals, are missing.", "The onsets share the error of HSE06's gap. We have no test on such magnets, and in our tests on 44 magnetic insulators of 3d metals HSE06 missed the measured gap by 0.7 eV on average.", "Coordinates of k are in the reciprocal axes of the conventional cell.", "The remaining notes are on the crystal's structure and ground state.", "r²SCAN can choose the wrong magnetic order, or give one to a crystal that really has none."], "caution": "The crystal's structure or ground state is in some doubt; see the notes after the results.", "values": {"refractive_index_at_long_wavelengths": 1.73, "electronic_permittivity": 2.99, "refractive_index_at_589_nm": 1.72, "refractive_index_at_589_nm_by_polarisation": {"nearly perpendicular to the ab plane": 1.67, "along b": 1.71, "at 7° from a": 1.77}, "birefringence_at_long_wavelengths": 0.006, "birefringence_at_589_nm": 0.103, "abbe_number": null, "onset_of_direct_absorption_at_1_per_μm_eV": 1.78, "onset_above_band_gap_eV": 0.0, "onset_of_direct_absorption_at_10_per_μm_eV": 5.61, "direct_absorption_at_589_nm_per_μm": 0, "efficiency_of_an_ideal_solar_cell_0.5_μm_thick_by_direct_absorption_percent": 12.8}, "structure": {"cell": {"a": 5.369, "b": 9.286, "c": 13.532, "beta": 113.55}, "sites": [["Sn", "2a", 0, 0.2095, 0], ["Sn", "2a", 0.067, 0.2133, 0.3436], ["P", "2a", 0.0349, 0.4883, 0.174], ["P", "2a", 0.3449, 0.2993, 0.8379], ["P", "2a", 0.5424, 0.032, 0.7795], ["P", "2a", 0.6292, 0.0226, 0.5793], ["P", "2a", 0.7337, 0.3066, 0.5019], ["O", "2a", 0.1215, 0.4041, 0.0988], ["O", "2a", 0.1187, 0.3034, 0.8758], ["O", "2a", 0.2907, 0.4131, 0.7437], ["O", "2a", 0.3218, 0.1521, 0.7737], ["O", "2a", 0.3408, 0.0117, 0.5013], ["O", "2a", 0.4135, 0.1106, 0.2507], ["O", "2a", 0.4395, 0.3291, 0.4343], ["O", "2a", 0.6501, 0.0878, 0.6919], ["O", "2a", 0.6289, 0.3228, 0.9198], ["O", "2a", 0.7898, 0.1467, 0.5486], ["O", "2a", 0.7773, 0.048, 0.8871], ["O", "2a", 0.8025, 0.1109, 0.0991], ["O", "2a", 0.8039, 0.3989, 0.6094], ["O", "2a", 0.9371, 0.3354, 0.4555], ["O", "2a", 0.9355, 0.4106, 0.2471]], "relaxed_in": "r²SCAN", "starting_structure": "a calculated one from the Materials Project"}, "ground_state": {"method": "r²SCAN", "program": "dft", "energy_above_hull_meV_per_atom": 67, "magnetic_order": "antiferromagnetic"}, "notes_on_the_results": {"notes": ["Every transition is moved up by 0.67 eV, which makes the least direct gap 1.78 eV, as in HSE06. That is also its band gap.", "The transition across r²SCAN's least direct gap, at the zone-boundary point k = (0, 0, 0.5), is weak: its Kane energy 2|p|²/m is 0.08 eV, as a mean over polarisations. No transition at that point up to 3.0 eV higher has a mean Kane energy of 1 eV.", "The polarisations' onsets lie close together: their spread, from where one reaches 1 per μm to where all do, is 0.02 eV.", "Up to 9 eV, the mean ε₂, smoothed by 0.1 eV, has peaks of 0.36 at 2.5 eV, 0.38 at 4.8 eV and 2.2 at 6.5 eV.", "The mean index rises by 0.1116 from 656 to 486 nm, for an Abbe number of 6.5, which doesn't count, since the crystal absorbs at or near those wavelengths.", "Sunlight (AM1.5G) offers 20.1 mA/cm² above the band gap of 1.78 eV, of which a film 500 nm thick on a mirror, with no reflection at its front, absorbs 9.5. With only the radiative loss of a perfect absorber with that gap, a film's efficiency would be 12.8%.", "The remaining notes are on the crystal's structure and ground state.", "Where a spin is spread over several atoms, as here, the gap in r²SCAN was typically about half of HSE06's in our tests.", "By the formula's charges, its Sn has a partly filled s shell, so in the real crystal those ions may split into two valences, and have no moments. In our tests the lowest forms of BaBiO₃, SrBiO₃ and BiO₂ had two Bi sites and no moments."]}, "run_times": {"this_property": ["HSE06 single point with band energies (44 atoms, 18 k-points, bands at 6 k-points, spin-polarised): 92 s on 32 vCPUs (AMD EPYC).", "r²SCAN single point with independent-particle optics (44 atoms, 60 k-points, 30-point k-mesh for the optics, 275 bands, k·p interpolation between the k-points, spin-polarised): 3.6 min on 16 vCPUs (AMD EPYC).", "r²SCAN single point with independent-particle optics (44 atoms, 60 k-points, 1 k-point for the optics, 56 empty bands, spin-polarised): 2.6 min on 16 vCPUs (AMD EPYC).", "Together these used 2.5 vCPU-hours."]}}